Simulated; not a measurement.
{"formula": "CoAl2Cr3S8", "space_group": "R3m", "property": "lattice thermal conductivity", "of": {"temperature_K": 300}, "method": {"name": "the phonons' Boltzmann equation with three-phonon, four-phonon and isotope scattering but none by spins, and wave-like tunnelling between branches, on forces from r²SCAN", "program": "The DFT code, phono3py 4.13 and FourPhonon 1.3, with our own scripts for the force constants", "known_error": "In our test of r²SCAN near 300 K on 44 crystals that are bonded in three dimensions, it lay typically 13% above single crystals' measured values and 50% above polycrystals', and one in ten was off by a factor of 2. None of those was a metal or a magnet, or held hydrogen."}, "notes": ["The conductivity is a mean over directions, for the perfect lattice as it is at 0 K, whether or not that survives to this temperature.", "The force constants were fitted to the forces in 50 randomly displaced supercells, with Born charges found by perturbation theory with PBEsol+U, on the crystal as relaxed in that, with a U of 3.32 eV on Co and 2.8 eV on Cr.", "The forces are those of the antiferromagnetic state that was calculated, at 0 K. Heat that the spins carry is left out, and so is their scattering of phonons. That scattering would lower the lattice's part, above all where the spins are disordered. In our test at 300 K, MnF₂, MnO and MnTe, and NiO and Fe₂O₃ with a U, came out at 0.7 to 1.4 times their measured conductivities, but Cr₂O₃ at 3.4 times.", "The strongest bonds set the cubic forces' share, which says little of a loosely held atom.", "The carriers' medians are weighted by the heat that each mode carries, and that of the free path needn't be the product of the other two. These medians follow whichever modes still carry the heat, so more scattering can raise them.", "Branches are counted from the lowest at each wavevector.", "The phonons' mesh has 729 wavevectors, and a listed mode's share of the heat is that of all its equivalent wavevectors together. The modes nearest Γ also stand for the longer waves that the mesh misses, so their shares, and those of the lowest frequencies, depend on the mesh.", "Tunnelling between branches is in the conductivity, and is left out of the shares of the heat and of the medians.", "The crystal is taken as perfectly ordered, and any mixing of its elements on one kind of site, as in a solid solution, would usually lower the conductivity, and greatly if their masses differ widely.", "An element's sites are numbered in the order in which the structure lists them.", "The heat capacity and the diffusivity too are the vibrations' alone.", "Wavevectors q are in the reciprocal axes of the conventional cell.", "The remaining notes are on the crystal's structure and ground state.", "r²SCAN's large moments can open a gap in a chalcogenide or pnictide of Fe, Co or Ni that is really a metal, as FeSe is, though a real gap may also be over twice as wide.", "r²SCAN can choose the wrong magnetic order, or give one to a crystal that really has none."], "values": {"conductivity_W_per_m_K": 13, "conductivity_by_axis_W_per_m_K": {"a": 14, "b": 14, "c": 11}, "isotopically_pure_conductivity_W_per_m_K": 13, "conductivity_in_100_nm_grains_W_per_m_K": 5.8, "conductivity_by_axis_within_one_100_nm_grain_W_per_m_K": {"a": 6.1, "b": 6.1, "c": 5.2}, "frequency_below_which_heat_is_carried_in_100_nm_grains_cm-1": {"50%": 84, "90%": 195}, "percent_of_heat_by_the_lowest_three_branches_in_100_nm_grains": 75, "lattice_thermal_diffusivity_mm2_per_s": 6.2, "isochoric_heat_capacity_MJ_per_m3_K": 2.05, "heat_carriers": {"median_free_path_nm": 140, "median_speed_km_per_s": 3.6, "median_lifetime_ps": 28, "percent_of_heat_capacity_that_carries_half_the_heat": 0.58}, "frequency_below_which_heat_is_carried_cm-1": {"50%": 60, "90%": 138}, "percent_of_heat_by_frequency_cm-1": {"0 to 20": 3, "20 to 40": 18, "40 to 60": 29, "60 to 80": 18, "80 to 100": 14, "100 to 120": 6, "120 to 140": 2, "140 to 160": 2, "160 to 180": 1, "180 to 200": 2, "over 200": 4}, "percent_of_heat_by_branch": {"1": 22, "2": 40, "3": 26, "4": 1, "5": 1, "6": 1, "7 to 42": 9}, "modes_that_carry_the_most_heat": [{"branch": 3, "at": "q = (1/9, 0, 0)", "equivalent_wavevectors": 6, "frequency_cm-1": 42, "speed_km_per_s": 6.7, "lifetime_ps": 86, "percent_of_heat": 7.3}, {"branch": 2, "at": "q = (1/9, 0, 0)", "equivalent_wavevectors": 6, "frequency_cm-1": 24, "speed_km_per_s": 3.9, "lifetime_ps": 220, "percent_of_heat": 6.2}, {"branch": 2, "at": "q = (0, 1/9, 1/3)", "equivalent_wavevectors": 6, "frequency_cm-1": 35, "speed_km_per_s": 4.0, "lifetime_ps": 120, "percent_of_heat": 3.2}, {"branch": 2, "at": "q = (1/9, 0, 1/3)", "equivalent_wavevectors": 6, "frequency_cm-1": 36, "speed_km_per_s": 4.0, "lifetime_ps": 110, "percent_of_heat": 3.2}, {"branch": 1, "at": "q = (1/9, 0, 0)", "equivalent_wavevectors": 6, "frequency_cm-1": 20, "speed_km_per_s": 3.3, "lifetime_ps": 130, "percent_of_heat": 2.6}, {"branch": 2, "at": "q = (1/9, 1/9, 1/3)", "equivalent_wavevectors": 12, "frequency_cm-1": 47, "speed_km_per_s": 3.7, "lifetime_ps": 69, "percent_of_heat": 2.6}, {"branch": 3, "at": "q = (0, 0, 1/3)", "equivalent_wavevectors": 2, "frequency_cm-1": 45, "speed_km_per_s": 7.0, "lifetime_ps": 68, "percent_of_heat": 2.5}, {"branch": 3, "at": "q = (1/9, 0, 1/3)", "equivalent_wavevectors": 6, "frequency_cm-1": 58, "speed_km_per_s": 6.2, "lifetime_ps": 28, "percent_of_heat": 1.9}], "heat_capacity_weighted_anharmonic_linewidth_percent_of_frequency": 0.73, "cubic_forces_at_classical_thermal_displacements_percent_of_harmonic": 16, "four_phonon_percent_of_heat_carrying_phonons_scattering": 4, "tunnelling_percent_of_conductivity": 1}, "structure": {"cell": {"a": 7.009, "c": 17.327}, "sites": [["Co", "3a", 0, 0, 0], ["Al", "3a", 0, 0, 0.2532], ["Al", "3a", 0, 0, 0.6356], ["Cr", "9b", 0.1706, 0.8294, 0.4605], ["S", "3a", 0, 0, 0.3851], ["S", "3a", 0, 0, 0.8689], ["S", "9b", 0.1586, 0.8414, 0.7156], ["S", "9b", 0.1777, 0.8223, 0.2107]], "relaxed_in": "r²SCAN", "starting_structure": "a calculated one, made by putting other elements into a structure from the Materials Project or the Crystallography Open Database and relaxing it with the learned potential PET-OMat"}, "ground_state": {"method": "r²SCAN", "program": "dft", "energy_above_hull_meV_per_atom": 0, "magnetic_order": "antiferromagnetic"}, "notes_on_the_results": {"notes": ["The conductivity would be 4% higher without four-phonon scattering, and 1% lower in the relaxation-time approximation.", "Our own correction for the longest sound waves, which phono3py's mesh samples poorly, gives 14% of the conductivity.", "The grains' walls are taken to scatter every phonon. The conductivity in grains includes 0.18 W/(m K) of tunnelling, which was calculated again with the walls' scattering added to the modes' widths. The values by axis within one grain include tunnelling.", "By the fitted force constants, the lowest optical mode at Γ is 133 cm⁻¹, moving the atoms mostly perpendicular to c, with 59% of its kinetic energy on Co, 23% on S (11% on S3) and 17% on Cr; and the lowest mode of the waves that double the cell, at q = (0, 0, 3/2), is 69 cm⁻¹, moving the atoms mostly perpendicular to c, with 42% of its kinetic energy on S (17% on S3 and 10% on S4), 38% on Cr and 18% on Co. A mode can be low because its atoms are heavy, so these shares needn't show which atom is held most loosely.", "A separate calculation of its harmonic spectrum, by frozen waves, found no imaginary mode at its own wavevectors."]}, "run_times": {"this_property": ["Drawing of randomly displaced supercells: 2 s on 4 vCPUs (AMD EPYC).", "r²SCAN single point, 54 runs (spin-polarised): from 51 s (84 atoms, 6 k-points) to 5.4 min (140 atoms, 2×2×2 k-mesh) on 16 vCPUs (AMD EPYC), summing to 1.9 h.", "PBEsol+U single point, 2 runs (28 atoms, 25 k-points, spin-polarised): 15 to 21 s each on 4 vCPUs (AMD EPYC).", "PBEsol+U single point, 2 runs (28 atoms, spin-polarised): 24 s (128 k-points) and 27 s (108 k-points) on 16 vCPUs (AMD EPYC).", "PBEsol+U search for the lowest filling of the orbitals (28 atoms, 4 k-points, spin-polarised, light settings): 40 s on 4 vCPUs (AMD EPYC).", "PBEsol+U relaxation (28 atoms, 32 k-points, spin-polarised, 5 steps): 27 s on 16 vCPUs (AMD EPYC).", "PBEsol+U single point with band energies, 2 runs (28 atoms, 108 k-points, spin-polarised): 35 s (bands at 29 k-points) and 36 s (bands at 37 k-points) on 16 vCPUs (AMD EPYC).", "PBEsol+U DFPT permittivity and Born charges with their ground state (28 atoms, 49 k-points, 128-point k-mesh for the field's response in a reduced basis, spin-polarised): 6.5 min on 32 vCPUs (AMD EPYC).", "phono3py and FourPhonon, phonon Boltzmann transport with three-phonon scattering and randomly sampled four-phonon processes, after a fit of force constants to given forces (14 atoms, 729 three-phonon q-points): 9.0 min on 16 vCPUs (AMD EPYC).", "Together these used 37 vCPU-hours."]}}